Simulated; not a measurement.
{"formula": "KPO3", "space_group": "P2_1/c", "property": "electric field gradients and quadrupole couplings", "method": {"name": "r²SCAN", "program": "dft", "known_error": "In our tests on 74 crystals, 83 quadrupole couplings of various elements lay typically 10% from the measured ones, and within 25% four times in five, though small ones can be far off."}, "notes": ["The gradients are for atoms at rest. Vzz is the tensor's principal value of largest size. A coupling is the size of eQVzz/h, for the isotope's tabulated quadrupole moment Q (Stone, IAEA, INDC(NDS)-0833, 2021). A site's number counts its element's sites in the structure's order.", "The remaining notes are on the crystal's structure and ground state.", "The gap in r²SCAN is typically 20 to 30% too narrow, by our tests."], "caution": "Some of these results are doubtful; see the notes after them.", "values": {"sites": {"K1": {"Vzz_1e21_V_per_m2": 1.2, "asymmetry": 0.94, "Vzz_axis": "at 88° to its shortest bond (to O)", "isotope": "39K", "quadrupole_coupling_size_MHz": 1.74, "highest_NQR_line_MHz": 0.99}, "K2": {"Vzz_1e21_V_per_m2": 1.67, "asymmetry": 0.68, "Vzz_axis": "towards a neighbouring O", "isotope": "39K", "quadrupole_coupling_size_MHz": 2.44, "highest_NQR_line_MHz": 1.31}, "P1": {"Vzz_1e21_V_per_m2": -8.78, "asymmetry": 0.51}, "P2": {"Vzz_1e21_V_per_m2": -8.1, "asymmetry": 0.56}, "O1": {"Vzz_1e21_V_per_m2": 7.55, "asymmetry": 0.2, "isotope": "17O", "quadrupole_coupling_size_MHz": 4.68, "highest_NQR_line_MHz": 1.39}, "O2": {"Vzz_1e21_V_per_m2": 7.46, "asymmetry": 0.19, "isotope": "17O", "quadrupole_coupling_size_MHz": 4.62, "highest_NQR_line_MHz": 1.38}, "O3": {"Vzz_1e21_V_per_m2": 7.81, "asymmetry": 0.23, "isotope": "17O", "quadrupole_coupling_size_MHz": 4.83, "highest_NQR_line_MHz": 1.43}, "O4": {"Vzz_1e21_V_per_m2": 12.6, "asymmetry": 0.49, "isotope": "17O", "quadrupole_coupling_size_MHz": 7.82, "highest_NQR_line_MHz": 2.25}, "O5": {"Vzz_1e21_V_per_m2": 12.5, "asymmetry": 0.52, "isotope": "17O", "quadrupole_coupling_size_MHz": 7.75, "highest_NQR_line_MHz": 2.22}, "O6": {"Vzz_1e21_V_per_m2": 7.6, "asymmetry": 0.23, "isotope": "17O", "quadrupole_coupling_size_MHz": 4.71, "highest_NQR_line_MHz": 1.4}}}, "structure": {"cell": {"a": 10.27, "b": 4.562, "c": 14.079, "beta": 101.05}, "sites": [["K", "4e", 0.0661, 0.2198, 0.1735], ["K", "4e", 0.3944, 0.7361, 0.6314], ["P", "4e", 0.2157, 0.2006, 0.4448], ["P", "4e", 0.3122, 0.6988, 0.3475], ["O", "4e", 0.0826, 0.2238, 0.3815], ["O", "4e", 0.2002, 0.7173, 0.2631], ["O", "4e", 0.236, 0.2289, 0.0495], ["O", "4e", 0.276, 0.6249, 0.939], ["O", "4e", 0.3238, 0.1236, 0.8954], ["O", "4e", 0.448, 0.7255, 0.8335]], "relaxed_in": "r²SCAN", "starting_structure": "a calculated one from the Materials Project"}, "ground_state": {"method": "r²SCAN", "program": "dft", "energy_above_hull_meV_per_atom": 0, "magnetic_order": "none"}, "notes_on_the_results": {"notes": ["Where the asymmetry is near 1, Vzz's sign and axis say little."]}, "run_times": {"this_property": ["r²SCAN single point with electric field gradients (40 atoms, 60 k-points): 15 s on 16 vCPUs (AMD EPYC)."]}}